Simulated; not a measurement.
{"formula": "Sm", "space_group": "R-3m", "property": "relaxed structure and ground state", "method": {"name": "rev-vdW-DF2", "program": "VASP 6.6.1", "in_general": "The crystal is relaxed with density functional theory in VASP, a plane-wave PAW code, using rev-vdW-DF2, a nonlocal van der Waals functional, with spin. DFT starts from a learned potential's guess (PET-MAD or PET-OMat) where that lies near the starting structure, and from the starting structure too where the guess goes far. A few collinear magnetic orders are tried wherever a moment survives, and the relaxation keeps the starting symmetry unless such an order lowers it. All this is at 0 K, for perfectly ordered crystals, without zero-point energy, spin–orbit coupling or a Hubbard U. VASP gives the energies, forces and stresses, and our own optimiser moves the atoms and the cell, with the stress corrected for the finite cutoff.", "caveats": ["Holding 4f in the core can leave false steps in formation energy against La and Lu, which keep it in the valence. We haven't measured them in rev-vdW-DF2. A frozen 4f shell overstates the lanthanides' contraction. In our r²SCAN tests against measured cells, insulators' volumes were typically 2% too large with Pr or Nd and 1 to 2% too small with Dy to Tm, against 0.5% too large with Y, La or Lu.", "Our PAW files hold the 4f electrons of Sm in the core, as those of a trivalent ion, so its 4f moments and levels are left out unless a method treats that shell by name."]}, "notes": ["Sm is calculated as trivalent, with its 4f electrons held in the core, so their moment and levels are left out.", "Holding 4f in the core can leave false steps in formation energy against La and Lu, which keep it in the valence. We haven't measured them in rev-vdW-DF2. A frozen 4f shell overstates the lanthanides' contraction. In our r²SCAN tests against measured cells, insulators' volumes were typically 2% too large with Pr or Nd and 1 to 2% too small with Dy to Tm, against 0.5% too large with Y, La or Lu."], "values": {"volume_Å3_per_atom": 32.49, "density_g_per_cm3": 7.68, "formation_energy_eV_per_atom": 0.0, "band_gap_eV": 0.0, "magnetic_order_without_4f_moments": "none"}, "structure": {"cell": {"a": 3.603, "c": 26.007}, "sites": [["Sm", "3a", 0, 0, 0], ["Sm", "6c", 0, 0, 0.2226]], "relaxed_in": "rev-vdW-DF2", "starting_structure": "a measured one from the Crystallography Open Database", "before_relaxation": {"space_group": "R-3m", "cell": {"a": 3.621, "c": 26.249}, "sites": [["Sm", "3a", 0, 0, 0], ["Sm", "6c", 0, 0, 0.2222]]}}, "measured": ["Measured at an unlisted temperature: a = 3.621 Å and c = 26.249 Å (Daane et al., Acta Crystallographica, 1954; COD 9014498). The relaxed volume is 1.9% smaller. In the measured cell, the relaxed fractional coordinates put every atom within 0.01 Å of its measured place."], "notes_on_the_results": {"notes": ["Relaxed Sm: space group R-3m, 3 atoms in the primitive cell, 32.49 Å³ per atom, 7.68 g/cm³", "Neighbours: Sm1 has 12 Sm (6 at 3.55 and 6 at 3.60 Å) [cuboctahedron]. Sm2 has 12 Sm (3 at 3.55, 3 at 3.57 and 6 at 3.60 Å) [anticuboctahedron].", "Formation energy: 0.000 eV per atom, from rhombohedral Sm (space group R-3m).", "Magnetism: no moments. No lower state came from starting with parallel or opposed spins. Sm's 4f moment is left out, since its 4f electrons are held in the core.", "Band gap (rev-vdW-DF2): none, so it is a metal. The density of states at the Fermi level, averaged over about 0.1 eV, is 1.21 per eV per atom."]}, "run_times": {"this_calculation": ["VASP, rev-vdW-DF2 single point, 7 runs (light settings): from 14 s (3 atoms, 64 k-points, spin-polarised) to 95 s (6 atoms, 196 k-points, spin-polarised) on 16 vCPUs, summing to 4.5 min.", "The learned potential PET-OMat, finite-difference Hessian to precondition DFT's relaxation, 2 runs (3 atoms): 9 to 10 s each on 4 vCPUs (Intel Xeon).", "VASP, rev-vdW-DF2 relaxation, 2 runs (3 atoms, 4 steps): 51 s (242 k-points) and 2.3 min (1,250 k-points) on 16 vCPUs (AMD EPYC).", "VASP, rev-vdW-DF2 single point with band energies (3 atoms, 578 k-points, bands at 144 k-points): 42 s on 16 vCPUs (AMD EPYC).", "Together these used 2.2 vCPU-hours."]}}